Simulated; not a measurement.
{"formula": "Nd7S6Cl9", "space_group": "P2/c", "property": "surface energy and band edges", "of": {"face": "(3 1 1)", "termination": "Cl, with Cl at 0.10 Å, Cl at 0.22 Å and S2Cl2 at 0.36 Å beneath it as cut"}, "method": {"name": "r²SCAN+rVV10 on a slab", "program": "our DFT code", "known_error": "In our r²SCAN tests on ten faces, ionisation energies were 0.8 eV too low on average and up to 1.7 (MgO and ZnO), and seven faces' affinities 0.4 eV off on average and up to 1.2; the surface energy is untested."}, "notes": ["The band edges are the crystal's own, and leave out the face's states in the gap.", "The cut breaks 4.9 Nd–Cl (2.84 to 3.40 Å) and 4.2 Nd–S (2.74 to 2.91 Å) bonds per nm², for the two new faces together.", "The band edges leave out the 4f levels of Nd, which may really lie in the gap and set the ionisation energy or the affinity.", "The slab is bare and stoichiometric. A learned potential (PET-OMat) chose its cut and starting positions, from which r²SCAN+rVV10 relaxed it, with its middle held. A reconstruction may have been missed.", "The remaining notes are on the crystal's structure and ground state.", "Nd is calculated as trivalent, with its 4f electrons held in the core, so their moment and levels are left out. Its PAW file is pslibrary's, regenerated with an added f projector that was set by agreement with VASP.", "The gap in r²SCAN+rVV10 is usually too narrow, but the 4f levels that are left out, above all Pr's and Tb's, can really lie inside a wide gap, and make the real one narrower still."], "values": {"surface_energy_J_per_m2": 0.55, "ionisation_energy_eV": 6.23, "electron_affinity_eV": 3.82, "gap_at_face_eV": 2.28, "filled_surface_states_above_valence_top_eV": 0.13, "tensile_surface_stress_averaged_over_directions_N_per_m": 1.3, "outer_atoms_move_out_from_slab_middle_A": {"Cl": 0.0}}, "structure": {"cell": {"a": 24.327, "b": 6.672, "c": 6.964, "beta": 97.73}, "sites": [["Nd", "2e", 0, 0.2134, 0.25], ["Nd", "4g", 0.1434, 0.1959, 0.8785], ["Nd", "4g", 0.2849, 0.1961, 0.3632], ["Nd", "4g", 0.4231, 0.2186, 0.0082], ["S", "4g", 0.0715, 0.0384, 0.5752], ["S", "4g", 0.2175, 0.0556, 0.6191], ["S", "4g", 0.361, 0.0551, 0.6883], ["Cl", "2f", 0.5, 0.944, 0.25], ["Cl", "4g", 0.0598, 0.4561, 0.9424], ["Cl", "4g", 0.1895, 0.4336, 0.2318], ["Cl", "4g", 0.3207, 0.4185, 0.0345], ["Cl", "4g", 0.4442, 0.3851, 0.3864]], "relaxed_in": "r²SCAN+rVV10", "starting_structure": "a measured one from the Crystallography Open Database", "slab": {"atoms": 220, "thickness_A": 19.8, "surface_cell": {"a": 9.64, "b": 29.39, "gamma": 86.4}}}, "ground_state": {"method": "r²SCAN+rVV10", "program": "our DFT code", "energy_above_hull_meV_per_atom": 27, "magnetic_order_without_4f_moments": "none"}, "notes_on_the_results": {"notes": ["A calculation of the band edges in HSE06 failed."]}, "run_times": {"this_property": ["The learned potential PET-OMat, first guess at the structure, which DFT may not use (44 atoms): 11 s on 4 vCPUs (AMD EPYC).", "The learned potential PET-OMat, screening and relaxations of candidate slabs, 6 runs: from 10 s (at most 128 atoms) to 9.2 min (at most 128 atoms, 11 faces) on 16 vCPUs (AMD EPYC), summing to 27 min.", "Our DFT code, r²SCAN+rVV10 relaxation in a fixed cell, 8 runs (cell with vacuum): from 44 s (44 atoms, 9 k-points, 6 steps) to 6.7 min (220 atoms, 2 k-points, 8 steps) on 16 vCPUs, summing to 21 min.", "Our DFT code, r²SCAN+rVV10 single point, 17 runs: from 8 s (44 atoms, 9 k-points) to 2.9 min (44 atoms, 264 k-points) on 16 vCPUs (AMD EPYC), summing to 19 min.", "Our DFT code, r²SCAN+rVV10 single point (132 atoms, 24 k-points, cell with vacuum): 9.8 min on 32 vCPUs (AMD EPYC).", "Our DFT code, r²SCAN+rVV10 single point with band energies, 6 runs: from 13 s (44 atoms, 9 k-points, bands at 1 k-point) to 7.8 min (220 atoms, 3 k-points, bands at 10 k-points, cell with vacuum) on 16 vCPUs (AMD EPYC), summing to 18 min.", "Our DFT code, HSE06 single point with band energies (44 atoms, 9 k-points, bands at 4 k-points): 12 min on 32 vCPUs (Intel Xeon).", "Our DFT code, HSE06 single point (88 atoms, 2 k-points, cell with vacuum): 24 min on 32 vCPUs (Intel Xeon).", "Our DFT code, HSE06 single point (44 atoms, 4 k-points, cell with vacuum): 25 min on 16 vCPUs (AMD EPYC).", "Our DFT code, HSE06 single point, out of memory (132 atoms, 2 k-points, cell with vacuum): 10 s on 16 vCPUs (AMD EPYC).", "Together these used 54 vCPU-hours.", "These runs were for 5 cuts of its faces together."]}}